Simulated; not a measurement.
{"step": "CNH2* → NH2* + C*", "face": "CoSi(100)", "about": "Part of a network of reactions for the thermal atomic layer deposition of CoSi on itself. The slab was cut from the crystal at rev-vdW-DF2's lattice (a = 4.419 Å), and is 7.5 Å thick, with its lowest 50% of atoms held and Co and Si outermost. In rev-vdW-DF2 it had the lowest surface energy, by only 1 to 3%, of 29 endings of 6 low-index faces that aren't polar, each in its smallest cell, at chemical potentials midway between those of the film's equilibria with its two neighbouring solids. In rev-vdW-DF2's tests of this slab with Cl, CO and an adatom, a finer k-mesh than the energies' moved an energy of adsorption by up to 0.008 eV (0.5%), a wider cell (where the site was the same) by 0.005 eV (0.3%), and more held layers by 0.01 eV (0.7%), where the percentages are of those energies' mean size. The clean slab has no moment in rev-vdW-DF2, but r²SCAN+rVV10 has a magnetic state that is 20 meV an atom lower, which isn't used.", "method": "Plane-wave PAW DFT in our DFT code. rev-vdW-DF2 made the structures and vibrations, from starts that learned potentials proposed, and r²SCAN+rVV10, optB88-vdW and RPBE are single points on those structures. optB88-vdW is close kin to rev-vdW-DF2, so their agreement shows little, and RPBE has no dispersion, so it binds large fragments too weakly. A star marks what is adsorbed. Each fragment is alone in its cell on a clean face, where a film that grows is crowded and rough. Energies are electronic, with no zero-point energy unless they say so. The slab is Co48Si48, with its lowest 48 atoms held, in a cell of 1.17 nm² by 22.5 Å, with a dipole correction. Its k-mesh is 2×2 shifted for structures and 3×3 for energies, which are extrapolated from a Gaussian smearing of 0.2 eV. Each energy had a search for lower electronic states. rev-vdW-DF2's also tested for a magnet, and the other methods have spin only where it found one. Wavenumbers are with the slab held still, so by the reduced mass the stretch of a bond to one of its atoms is too low, by up to about half where that atom is much the lighter. Reactants and products are each at their lowest found, and apart, from runs that aren't among those timed here. Atoms count as bonded within 1.22 times the sum of their covalent radii plus 0.1 Å, and hollows of different stacking aren't told apart.", "search": "The learned potential PET-MAD began 18 scans and 40 guesses with the bonds half made, and refined the lowest, which it also tried at 24 other places. Another learned potential climbed from 32 copies of the lowest tops. DFT tried 2 of the lowest paths, and a lower one may exist. Moves between sites and conformers are taken to be faster than the step. One calculator jumped between all these structures, which is the likely cause of any warning on its trajectory's energy.", "known_errors": ["Against 15 barriers of small molecules on Ru, Rh, Ir and NiAl, derived from measurements (three are those of functionals that match molecular beams, one of them RPBE), the mean absolute error was 0.41 eV (46% of the mean size) in rev-vdW-DF2, 0.50 (55%) in r²SCAN+rVV10, 0.35 (39%) in optB88-vdW and 0.16 (18%) in RPBE. On average rev-vdW-DF2 put the 7 from the gas 0.56 eV (77%) too low, the 5 splittings on the surface 0.29 eV (31%) too low and the 3 recombinations 0.28 eV (22%) too high. In rev-vdW-DF2, 29 differences between them of over 0.2 eV (0.87 on average) were 58% off, and 86% had the right sign. So rev-vdW-DF2 missed our pass mark (0.2 eV and 25%, with differences under 50% off and 85% right in sign). RPBE met it. Trends between faces are barely tested. No measured case had a halogen, a precursor or a large ligand, or was on Mo or a silicide.", "A random 162 steps were searched again on PET-MAD alone, about three times as hard and from another seed. In rev-vdW-DF2 its top was over 0.1 eV lower (about 14% of a typical barrier) in 24, and that much higher in 11. Only 10 of the lower ones were converged saddles that lead to the products, and those were at most 0.5 eV lower.", "As a test of the program alone, VASP made r²SCAN+rVV10 single points on the same structures for 1099 steps of smaller fragments without spin. Its barriers differed from our DFT code's by a mean 0.004 eV (0.6% of their mean size), and by at most 0.03."], "outcome": "The top is a saddle that was converged on DFT's forces, with a negative curvature along its mode. DFT relaxations from its two sides gave the structures before and after it. Those could stop at 0.05 eV/Å, so either may be a shelf and no true minimum.", "top_above_the_reactants_eV": {"rev-vdW-DF2": 1.36, "r²SCAN+rVV10": 1.36, "optB88-vdW": 1.33, "RPBE": 1.62, "range": "0.29 eV, 20% of their mean size (0.03 eV without RPBE)"}, "reaction_energy_eV": {"rev-vdW-DF2": 0.01, "r²SCAN+rVV10": -0.05, "optB88-vdW": -0.03, "RPBE": 0.35, "range": "0.40 eV, 364% of their mean size (0.06 eV without RPBE)", "signs": "differ, but only by RPBE's"}, "rates": {"about": "By transition-state theory, at kT/h over the highest in free energy of the top and the two sides, with no tunnelling, diffusion or count of equivalent paths. Where two fragments meet, a constant is per site, and is to be multiplied by both coverages. The adsorbate's atoms vibrate harmonically on a rigid slab, with imaginary modes and those under 50 cm⁻¹ raised to that, which understates the entropy of what is loosely bound.", "°C": [200, 300, 400], "forward": {"rev-vdW-DF2_zero_point_change_to_the_top_eV": -0.09, "rev-vdW-DF2_prefactor_over_the_top_at_300_°C_per_s": "3.0e+12", "log10_rate_constant_per_s": {"rev-vdW-DF2": [-1.0, 1.4, 3.1], "r²SCAN+rVV10": [-1.1, 1.3, 3.0], "optB88-vdW": [-0.7, 1.6, 3.3], "RPBE": [-3.8, -0.9, 1.1], "range": [3.1, 2.5, 2.2], "range_without_RPBE": [0.4, 0.3, 0.3]}}, "backward": {"rev-vdW-DF2_zero_point_change_to_the_top_eV": -0.07, "rev-vdW-DF2_prefactor_over_the_top_at_300_°C_per_s": "1.3e+13", "log10_rate_constant_per_s": {"rev-vdW-DF2": [-0.6, 1.9, 3.6], "r²SCAN+rVV10": [-1.4, 1.2, 3.0], "optB88-vdW": [-0.7, 1.7, 3.5], "RPBE": [0.2, 2.6, 4.2], "range": [1.6, 1.4, 1.2], "range_without_RPBE": [0.8, 0.7, 0.6]}}}, "in_rev-vdW-DF2": {"apart": {"CNH2*": "C to 1 Co and 1 Si", "C*": "C to 3 Co and 2 Si", "NH2*": "N to 1 Co and 1 Si"}, "along_the_path": {"before": {"eV_against_the_top_on_the_structures_mesh": -1.2, "parting_C1–N2_Å": 1.48, "bonded": "C to 2 Co and 2 Si; N to 1 Co"}, "top": {"eV_against_the_top_on_the_structures_mesh": 0.0, "parting_C1–N2_Å": 2.38, "bonded": "C to 2 Co and 2 Si; N to 1 Co"}, "after": {"eV_against_the_top_on_the_structures_mesh": -1.22, "parting_C1–N2_Å": 3.51, "bonded": "C to 2 Co and 2 Si; N to 1 Co and 1 Si"}}, "at_the_top": {"bonds_to_the_slab_Å": {"C1–Si(s)": [1.81, 1.85], "C1–Co(s)": [1.97, 2.11], "N2–Co(s)": [1.88]}, "own_bonds_Å": {"N2–H3": 1.02, "N2–H4": 1.02}, "bader_charge_e": -1.95, "bader_charges_e": {"C1": -1.72, "N2": -0.95, "H3": 0.36, "H4": 0.36}, "work_function_eV": {"clean": 4.79, "with_it": 4.55}, "d_band_centre_of_the_bonded_atoms_when_clean_eV": -1.15, "largest_move_of_a_slab_atom_Å": 0.42, "wavenumbers_cm-1": "224i 158 328 365 440 484 526 695 776 1484 3362 3475", "structure_Å": "C1 0.00 0.00 0.43; N2 -0.75 -1.88 1.69; H3 -1.39 -1.27 2.20; H4 0.01 -2.20 2.30; Co(s) -1.69 -0.21 -0.80; Si(s) 0.38 -1.29 -0.83; Si(s) -0.22 1.78 0.20; Co(s) 1.88 0.36 0.00; Co(s) -1.18 -2.74 0.08"}}, "doubts": ["Some of these results are doubtful; see the notes after them."], "notes_on_the_results": {"doubts": ["C* moves an atom of the slab by 0.83 Å, so it doesn't simply lie on the face as that was cut.", "NH2* has a moment, but r²SCAN+rVV10 would make the whole slab a magnet. So that method ran without spin, and its energy includes rev-vdW-DF2's change with spin, of -0.00 eV."]}, "run_times": ["a search for a fragment's poses with the learned potential PET-MAD (100 atoms): 234 s on 16 vCPUs (AMD EPYC).", "a search for a step's saddles with the learned potential PET-MAD (100 atoms): 1,192 s on 16 vCPUs (AMD EPYC).", "rev-vdW-DF2 search for a saddle and its ends in our DFT code, with the learned potential PET-MAD choosing the steps (100 atoms): 825 s on 16 vCPUs (AMD EPYC).", "rev-vdW-DF2 relaxation of a slab in our DFT code (96 atoms): 26 s on 16 vCPUs (AMD EPYC).", "rev-vdW-DF2 single point on a slab in our DFT code, with a search for lower electronic states, 3 runs (96 to 100 atoms): 20 to 553 s each on 16 vCPUs (AMD EPYC).", "r²SCAN+rVV10 single point on a slab in our DFT code, with a search for lower electronic states, 2 runs (96 to 100 atoms): 140 to 260 s each on 16 vCPUs (AMD EPYC).", "optB88-vdW single point on a slab in our DFT code, with a search for lower electronic states, 2 runs (96 to 100 atoms): 38 to 63 s each on 16 vCPUs (AMD EPYC).", "RPBE single point on a slab in our DFT code, with a search for lower electronic states, 2 runs (96 to 100 atoms): 33 to 48 s each on 16 vCPUs (AMD EPYC, Intel Xeon).", "searches for saddles and their ends with a learned potential, and not DFT (100 atoms): 8 s on one shared H100.", "rev-vdW-DF2 force constants of an adsorbate by finite differences in our DFT code (100 atoms): 510 s on 16 vCPUs (AMD EPYC)."]}